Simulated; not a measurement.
{"series": "Capture at the levels of Se_Si–Te_Si in silicon", "what_changes": "the charge", "about": "These values are gathered from the members' own records, and the series may have further members that aren't given here. A pair of members is compared in the methods that have both. The methods disagree on it if two put it in opposite orders, each by more than any stated margin, and it's otherwise too close to tell if one is within that margin. Signs are counted likewise. A percentage is null where the mean size is within the margin. Agreement between methods doesn't show that they're right.", "quantities": [{"quantity": "the level above the valence band, in eV", "methods_and_checks": ["DFT, in supercells of 120 to 224 sites, with the screened hybrid HSE06, r²SCAN with 1/ε∞ of exact exchange (DD-r²SCAN), the middle-range hybrid HISS and plain r²SCAN. Each has its own band edges and its own curves, along the line between the two charges' minima. A small v is a vacancy. HSE06's levels passed their lab check, missing 55 measured ones, mostly in Si, Ge and GaN, by 0.13 eV on average (10% of the gap), while HISS's and r²SCAN's failed it. HSE06's differences within a host missed by 0.14 eV, nearly their own mean size, its only three in oxides were about 0.4 eV too shallow, and no gate oxide or silicon nitride was checked."], "members": [{"member": "(+2/+1)", "HSE06": 0.77, "DD-r²SCAN": 0.69, "HISS": 1.04, "r²SCAN": 0.43}, {"member": "(+1/0)", "note": "Its own record has further notes.", "HSE06": 1.05, "DD-r²SCAN": 1.0, "HISS": 1.33, "r²SCAN": 0.7}], "agreement": {"margin": 0.03, "all methods": {"on_each_member's_sign": {"agree": 2, "disagree": 0}, "on_each_pair's_order": {"agree": 1, "disagree": 0}}, "DD-r²SCAN against HSE06": {"on_each_member's_sign": {"agree": 2, "disagree": 0}, "on_each_pair's_order": {"agree": 1, "disagree": 0}, "mean_difference": -0.065, "mean_absolute_difference_as_percent_of_the_mean_size": 7.1, "mean_absolute_difference_in_changes_between_members_as_percent_of_their_mean_size": 10.7}, "HISS against HSE06": {"on_each_member's_sign": {"agree": 2, "disagree": 0}, "on_each_pair's_order": {"agree": 1, "disagree": 0}, "mean_difference": 0.275, "mean_absolute_difference_as_percent_of_the_mean_size": 30.2, "mean_absolute_difference_in_changes_between_members_as_percent_of_their_mean_size": 3.6}, "r²SCAN against HSE06": {"on_each_member's_sign": {"agree": 2, "disagree": 0}, "on_each_pair's_order": {"agree": 1, "disagree": 0}, "mean_difference": -0.345, "mean_absolute_difference_as_percent_of_the_mean_size": 37.9, "mean_absolute_difference_in_changes_between_members_as_percent_of_their_mean_size": 3.6}}}, {"quantity": "the mean of the two charges' relaxation energies, in eV", "methods_and_checks": ["DFT, in supercells of 120 to 224 sites, with the screened hybrid HSE06, r²SCAN with 1/ε∞ of exact exchange (DD-r²SCAN), the middle-range hybrid HISS and plain r²SCAN. Each has its own band edges and its own curves, along the line between the two charges' minima. A small v is a vacancy. These missed their lab check: 20 in HSE06, mostly in GaN, were too large by 0.17 eV on average (53% of their mean), as an offset and not a factor, though changes within a host were good to 28%."], "members": [{"member": "(+2/+1)", "HSE06": 0.04, "DD-r²SCAN": 0.04, "HISS": 0.03, "r²SCAN": 0.03}, {"member": "(+1/0)", "note": "Its own record has further notes.", "HSE06": 0.01, "DD-r²SCAN": 0.01, "HISS": 0.01, "r²SCAN": 0.01}], "agreement": {"margin": 0.03, "all methods": {"on_each_member's_sign": {"agree": 0, "disagree": 0, "too_close_to_tell": 2}, "on_each_pair's_order": {"agree": 0, "disagree": 0, "too_close_to_tell": 1}}, "DD-r²SCAN against HSE06": {"on_each_member's_sign": {"agree": 1, "disagree": 0, "too_close_to_tell": 1}, "on_each_pair's_order": {"agree": 0, "disagree": 0, "too_close_to_tell": 1}, "mean_difference": 0.0, "mean_absolute_difference_as_percent_of_the_mean_size": null, "mean_absolute_difference_in_changes_between_members_as_percent_of_their_mean_size": null}, "HISS against HSE06": {"on_each_member's_sign": {"agree": 0, "disagree": 0, "too_close_to_tell": 2}, "on_each_pair's_order": {"agree": 0, "disagree": 0, "too_close_to_tell": 1}, "mean_difference": -0.005, "mean_absolute_difference_as_percent_of_the_mean_size": null, "mean_absolute_difference_in_changes_between_members_as_percent_of_their_mean_size": null}, "r²SCAN against HSE06": {"on_each_member's_sign": {"agree": 0, "disagree": 0, "too_close_to_tell": 2}, "on_each_pair's_order": {"agree": 0, "disagree": 0, "too_close_to_tell": 1}, "mean_difference": -0.005, "mean_absolute_difference_as_percent_of_the_mean_size": null, "mean_absolute_difference_in_changes_between_members_as_percent_of_their_mean_size": null}}}]}